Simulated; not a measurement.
{"formula": "C12H10N2O4S", "space_group": "P-1", "property": "orbital make-up of the electronic states", "method": {"name": "r²SCAN+rVV10, with Löwdin's projections of the states", "program": "our DFT code", "known_error": "In our tests on 61 crystals, our DFT code and VASP agreed within 0.05 eV on a centre and 1 point on a share nine times in ten, but another choice of orbitals often changes a share by 10 to 60% of itself, and typically moves a centre by 0.1 eV, or by 0.3 for an early metal's d and 0.7 for a metal's p."}, "notes": ["Our DFT code projects the states on free atoms' orbitals, made orthogonal by Löwdin's method, and our own script averages over energy, so counts and shares are approximate.", "A shell's centre is the mean energy of the middle 80% of its filled states, over all its element's atoms, and its marks are the means around their 10% and 90% points. Its count includes its share of the bonds, so a formally empty shell has one too.", "Energies are from the valence-band top, and states are counted down to −12 eV. A shell may have gaps between its marks, so its centre is a mean and needn't be a level. Weight in a distant band can pull a mark far out, and the centre too.", "The shares of the highest filled and the lowest empty state are means over any states that are degenerate with them. Those within 0.3 eV can differ, since a flatter band nearby can outweigh that state.", "The rest of the states lies in shells that aren't named, such as most elements' outer s, or in no orbital, as between the atoms.", "The remaining notes are on the crystal's structure and ground state.", "In a crystal of molecules, the gap in r²SCAN+rVV10 was typically 35 to 45% narrower than by G₀W₀ in our tests."], "caution": "Some of these results are doubtful; see the notes after them.", "structure": {"cell": {"a": 8.011, "b": 8.363, "c": 9.365, "alpha": 85.8, "beta": 68.79, "gamma": 76.26}, "sites": [["C", "2i", 0.0072, 0.3998, 0.2231], ["C", "2i", 0.0495, 0.5461, 0.1601], ["C", "2i", 0.1691, 0.1392, 0.537], ["C", "2i", 0.1245, 0.2515, 0.1562], ["C", "2i", 0.2271, 0.0321, 0.6392], ["C", "2i", 0.2431, 0.2767, 0.4857], ["C", "2i", 0.2064, 0.5451, 0.0306], ["C", "2i", 0.2819, 0.249, 0.0293], ["C", "2i", 0.327, 0.3953, 0.9619], ["C", "2i", 0.3583, 0.0617, 0.6923], ["C", "2i", 0.3747, 0.3072, 0.5369], ["C", "2i", 0.4306, 0.1994, 0.6402], ["H", "2i", -0.0365, 0.664, 0.2081], ["H", "2i", 0.1136, 0.5995, 0.6753], ["H", "2i", 0.065, 0.1171, 0.4975], ["H", "2i", 0.0971, 0.1344, 0.2034], ["H", "2i", 0.172, 0.9239, 0.6783], ["H", "2i", 0.1976, 0.361, 0.4068], ["H", "2i", 0.3729, 0.1323, 0.9833], ["H", "2i", 0.4048, 0.977, 0.7703], ["H", "2i", 0.4327, 0.4136, 0.497], ["H", "2i", 0.5029, 0.491, 0.2072], ["O", "2i", 0.12, 0.8279, 0.0258], ["O", "2i", 0.2767, 0.6841, 0.4138], ["O", "2i", 0.3395, 0.9008, 0.2169], ["O", "2i", 0.3798, 0.7099, 0.8582], ["N", "2i", 0.2361, 0.7041, 0.9692], ["N", "2i", 0.4831, 0.3942, 0.8334], ["S", "2i", 0.4046, 0.7587, 0.2936]], "relaxed_in": "r²SCAN+rVV10", "starting_structure": "a measured one from the Crystallography Open Database"}, "values": {"filled_shells": {"C 2p": {"electrons_per_atom": 2.8, "centre_eV": -4.69, "lower_mark_eV": -9.5, "upper_mark_eV": -1.0}, "H 1s": {"electrons_per_atom": 0.7, "centre_eV": -5.87, "lower_mark_eV": -10.0, "upper_mark_eV": -3.1}, "O 2p": {"electrons_per_atom": 4.6, "centre_eV": -3.65, "lower_mark_eV": -8.0, "upper_mark_eV": -1.6}, "N 2p": {"electrons_per_atom": 2.9, "centre_eV": -6.5, "lower_mark_eV": -10.0, "upper_mark_eV": -1.5}, "S 3p": {"electrons_per_atom": 1.6, "centre_eV": -7.65, "lower_mark_eV": -11.0, "upper_mark_eV": -4.3}}, "shares_within_0.3_eV_of_the_valence_band_top_percent": {"C 2p": 68, "N 2p": 25, "O 2p": 5, "the rest": 2}, "shares_within_0.3_eV_of_the_conduction_band_bottom_percent": {"O 2p": 41, "N 2p": 28, "C 2p": 28, "the rest": 3}, "shares_of_the_highest_filled_state_percent": {"C 2p": 67, "N 2p": 26, "O 2p": 5, "the rest": 2}, "shares_of_the_lowest_empty_state_percent": {"O 2p": 38, "C 2p": 31, "N 2p": 28, "the rest": 3}}, "ground_state": {"method": "r²SCAN+rVV10", "program": "our DFT code", "energy_above_hull_meV_per_atom": 361, "magnetic_order": "none"}, "notes_on_the_results": {"notes": ["What a shell has below the lowest energy that is counted, as in the 2s bands of N, O and F, is left out, so its count can be short. That limit may run through a band here, so the marks and centres of N 2p and S 3p may depend on it.", "The remaining notes are on the crystal's structure and ground state.", "Its volume ends 8% smaller and its cell's c ends 6% shorter than in the measured structure from which it began. The calculation leaves out thermal and zero-point expansion."]}, "run_times": {"this_property": ["Our DFT code, r²SCAN+rVV10 single point with density of states (58 atoms, 36 k-points, 392-point k-mesh for the density of states): 3.6 min on 16 vCPUs (Intel Xeon)."]}}